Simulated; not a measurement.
{"material": "amorphous SiO₂/largely crystalline HfO₂ with an oxide layer of 50% Tc and 50% Y, at 3.6×10¹⁴ cations/cm²", "family": "thinner and thicker dipole layers between amorphous silica and largely crystalline hafnia", "design": {"dopant": "Tc", "codopant": "Y", "share": 50, "cations": 4}, "added_cations_1e14_per_cm2": {"Tc": 1.81, "Y": 1.81}, "method": "Learned potentials made this structure. NEP89 quenched the two films, and PET-MAD relaxed them, and then, with every mass set to 25 u, melted the middle of the stack at 5000 K, held it at 3200 K for 4.5 ps, cooled it to 1400 K in 9 ps and then to 100 K, and relaxed it. r²SCAN at 500 eV (PAW, Γ point, dipole correction) then relaxed it for up to 12 steps, towards 0.12 eV/Å. Atoms tagged 0 stayed where the potentials put them, and those tagged 2 moved as one body. The undoped stacks' and crystalline oxides' values were calculated beforehand in the DFT code, with the same PAW files. A threshold shift is the vacuum step of a blank, which is the same stack with a layer of HfO₂, less this stack's. In trials with Tc alone, at eight cations a cell, no chain of bonds joined the silica to the hafnia in 8 of 11 cells. The shift of such a cell is that of two separate faces with the oxide between them, and not of a bonded gate stack. The blank's layer has as many cations as this one. What HSE06 adds to the blank is taken from a blank with eight. No cell was tested for whether bonds still join the silica to the hafnia.", "check_against_measurements": "At this dose the method failed its check. With La, Al and Y, mean shifts from the blank were 0.165 V off, where predicting no shift gives 0.166, though the three came out in the measured order. From the stack with no layer, which wasn't the check's zero, they were 0.05 V off. The measured values were interpolated or scaled from other doses, and the other elements and quantities are unchecked at this one. No measured shift was compared for Tc. Measured with Y alone, in other stacks: −0.14 V for 0.1 nm of its oxide, and −0.22 V for 0.7 nm (Zheng et al., IEEE Transactions on Electron Devices, 2022).", "limits": "There is no silicon channel, gate metal or fixed charge, and the layer was put at the interface by hand. The potentials have no explicit long-range electrostatics. PET-MAD's energies favour large dipoles more than r²SCAN's do, so it probably exaggerates differences between layers. The slab's free faces can set its gap. The melt's height is fixed by an assumed volume for each oxide, which the added thickness mostly repeats.", "note": "This is one small glass. Its step scatters from glass to glass by 0.6 to 1.2 V, depending on the layer, so only the mean of many is a prediction. A state's shares are as the DFT code divides it among the atoms, and another division would give other shares.", "zero_of_the_shifts": "The blank only adds HfO₂ to HfO₂, which should shift nothing, yet its vacuum step lies 0.21 ± 0.05 V from that of the stack with no layer, for an unknown cause. So the zero of these shifts is unsure by about that much, and those from the blank were mostly more negative than the measured ones.", "threshold_shift_of_all_cells_V": {"mean": -0.266, "standard_error": 0.083, "cells": 114, "mean_from_the_stack_with_no_layer": -0.044}, "r2SCAN": {"vacuum_step_hafnia_less_silica_eV": -1.492, "slab_gap_eV": 0.691, "highest_filled_state_shares": {"Si": 0.03, "O": 0.35, "Hf": 0.0, "Y": 0.0, "Tc": 0.62}, "lowest_empty_state_shares": {"Si": 0.02, "O": 0.39, "Hf": 0.0, "Y": 0.0, "Tc": 0.59}, "threshold_shift_V": 0.311, "largest_force_left_eV_per_angstrom": 0.966, "dopants": {"Tc": {"effective_coordination_number": 3.71, "oxygen_bond_angstrom": 1.759, "share_of_its_oxygens_on_Si": 0.38, "share_of_its_oxygens_on_Hf": 0.12}, "Y": {"effective_coordination_number": 5.38, "oxygen_bond_angstrom": 2.252, "share_of_its_oxygens_on_Si": 0.18, "share_of_its_oxygens_on_Hf": 0.91}}, "Si_O_Si_bridges": 44, "oxygens_on_one_Si": 8, "O_O_bonds": 1}, "structure_from_the_learned_potentials": {"cell_angstrom": [10.5, 10.5, 28.0], "elements": "Si O O O O O O O O O Si Si O Si O O O O O Si O O Si Si Si O O Si O O O O O Si Si Si Si O O O Si O Si O O Si O Si O O O O O O O Si Si O O Si O Si Si O O Si O O O O O Si Hf Hf O Hf Hf O O O Hf O Hf O O O O O O O O O O O Hf Hf O O O O O O O O O O O Hf O O O Hf O Hf Hf O Hf O O Hf O Hf Hf O O Hf O O Hf O O Hf Hf O Hf O O O Hf O Hf O O Hf O O O O Y Y Tc O O O O Tc O O", "tags": "01001000000011111010000110011010001111010101011010101011001001100001111011121212221222222221112211222112122112121211121212221112211121211112122111111111111111", "positions_angstrom": [[1.001, 0.464, 6.005], [0.797, 8.965, 9.51], [0.733, 9.462, 5.379], [10.414, 1.648, 5.664], [3.043, 7.821, 10.525], [9.079, 9.995, 8.343], [3.467, 5.588, 7.218], [7.79, 6.24, 5.017], [2.524, 7.428, 5.392], [0.857, 7.606, 7.33], [3.625, 1.691, 6.469], [9.263, 5.832, 5.6], [8.588, 1.023, 12.342], [4.234, 0.083, 14.271], [6.284, 2.254, 12.046], [8.447, 3.637, 11.931], [9.53, 5.902, 11.648], [1.061, 4.887, 7.567], [1.902, 2.311, 10.578], [0.24, 6.236, 7.96], [2.949, 3.075, 6.956], [9.174, 3.035, 7.697], [0.988, 7.881, 5.728], [8.267, 5.014, 11.159], [2.574, 3.747, 10.837], [4.939, 6.402, 5.069], [7.831, 2.153, 5.639], [1.117, 1.098, 11.306], [0.319, 6.291, 9.543], [4.55, 7.909, 7.149], [4.713, 1.495, 10.175], [6.599, 3.22, 7.697], [0.977, 0.293, 7.611], [2.572, 4.368, 7.83], [7.824, 2.171, 11.547], [0.088, 10.285, 8.884], [0.545, 6.125, 11.133], [7.59, 8.973, 10.207], [10.41, 6.859, 5.008], [5.394, 8.237, 11.749], [3.802, 6.824, 6.184], [7.833, 2.248, 9.881], [9.294, 2.764, 6.073], [7.018, 6.011, 11.572], [5.089, 1.95, 5.801], [4.59, 8.158, 10.326], [2.982, 4.282, 9.368], [7.906, 3.385, 8.674], [1.57, 4.898, 11.458], [3.947, 0.714, 7.702], [4.155, 0.946, 12.84], [9.305, 6.053, 7.224], [10.492, 0.8, 10.14], [6.349, 5.993, 7.179], [0.939, 7.572, 11.761], [4.738, 1.997, 11.749], [7.565, 9.588, 8.673], [6.233, 4.165, 5.242], [1.94, 10.161, 11.452], [6.339, 5.727, 5.572], [6.504, 0.295, 8.447], [4.946, 0.473, 8.958], [1.691, 8.69, 10.833], [2.498, 0.951, 5.557], [7.126, 8.416, 7.654], [6.422, 2.822, 6.11], [9.533, 4.225, 5.348], [8.097, 4.767, 9.538], [5.502, 7.126, 9.443], [3.889, 3.412, 11.717], [4.576, 9.538, 9.547], [5.906, 7.376, 7.884], [3.668, 0.154, 17.487], [9.741, 0.836, 17.21], [9.009, 4.711, 17.198], [8.698, 7.215, 22.564], [1.478, 8.503, 18.835], [1.694, 8.47, 20.979], [2.701, 6.745, 15.368], [1.697, 0.495, 21.174], [3.447, 9.882, 21.463], [5.197, 8.47, 20.982], [6.765, 0.375, 16.564], [10.45, 6.066, 22.987], [3.447, 3.259, 22.934], [8.697, 5.743, 21.178], [10.447, 8.505, 22.936], [5.195, 3.219, 20.978], [6.943, 3.258, 22.934], [6.946, 8.508, 22.939], [3.448, 0.819, 22.988], [0.153, 7.228, 15.953], [3.352, 4.28, 19.368], [10.176, 7.343, 18.8], [3.447, 4.63, 21.463], [10.447, 9.88, 21.466], [10.442, 2.159, 18.544], [7.862, 8.413, 13.067], [10.448, 3.257, 22.932], [6.946, 0.818, 22.993], [1.697, 3.22, 20.978], [6.999, 4.261, 19.35], [3.323, 9.256, 14.215], [3.448, 6.068, 22.99], [7.214, 7.25, 18.567], [8.696, 8.47, 20.982], [5.199, 0.494, 21.174], [1.636, 8.424, 15.183], [6.679, 4.476, 13.862], [5.196, 5.744, 21.175], [5.308, 9.358, 17.198], [6.946, 9.88, 21.468], [10.433, 9.868, 19.164], [1.698, 7.215, 22.561], [3.353, 5.833, 16.966], [4.2, 3.462, 14.329], [9.852, 0.719, 13.994], [8.696, 0.494, 21.179], [6.441, 3.322, 16.275], [5.198, 1.965, 22.562], [8.055, 1.782, 17.798], [8.697, 1.966, 22.563], [5.196, 7.215, 22.564], [6.945, 6.069, 22.988], [2.579, 1.828, 17.884], [5.521, 8.192, 18.833], [1.931, 9.384, 16.99], [10.448, 0.818, 22.988], [1.698, 1.967, 22.561], [6.933, 9.705, 19.451], [4.591, 6.601, 18.255], [0.049, 5.931, 17.39], [6.946, 4.631, 21.463], [1.948, 6.718, 18.153], [10.448, 4.631, 21.462], [3.367, 9.542, 19.246], [0.193, 9.502, 14.206], [4.0, 3.938, 16.762], [8.58, 8.589, 18.863], [1.7, 5.745, 21.171], [8.741, 3.507, 18.696], [3.443, 8.509, 22.933], [8.696, 3.22, 20.979], [1.62, 3.334, 18.86], [5.247, 5.879, 15.623], [3.468, 0.892, 15.517], [8.437, 0.907, 15.422], [5.319, 1.318, 17.721], [5.208, 3.356, 18.541], [2.392, 2.737, 15.702], [7.225, 7.853, 11.668], [8.43, 9.691, 17.193], [0.0, 4.572, 19.366], [0.411, 1.539, 15.663], [5.774, 0.078, 14.818], [5.568, 4.259, 15.103], [0.728, 1.607, 12.762], [1.486, 4.398, 17.048]]}, "structure_after_r2SCAN": {"cell_angstrom": [10.5, 10.5, 28.0], "elements": "Si O O O O O O O O O Si Si O Si O O O O O Si O O Si Si Si O O Si O O O O O Si Si Si Si O O O Si O Si O O Si O Si O O O O O O O Si Si O O Si O Si Si O O Si O O O O O Si Hf Hf O Hf Hf O O O Hf O Hf O O O O O O O O O O O Hf Hf O O O O O O O O O O O Hf O O O Hf O Hf Hf O Hf O O Hf O Hf Hf O O Hf O O Hf O O Hf Hf O Hf O O O Hf O Hf O O Hf O O O O Y Y Tc O O O O Tc O O", "tags": "01001000000011111010000110011010001111010101011010101011001001100001111011121212221222222221112211222112122112121211121212221112211121211112122111111111111111", "positions_angstrom": [[1.001, 0.464, 6.005], [0.675, 8.985, 9.563], [0.733, 9.462, 5.379], [10.414, 1.648, 5.664], [2.973, 7.89, 10.485], [9.079, 9.995, 8.343], [3.467, 5.588, 7.218], [7.79, 6.24, 5.017], [2.524, 7.428, 5.392], [0.857, 7.606, 7.33], [3.625, 1.691, 6.469], [9.263, 5.832, 5.6], [8.471, 1.054, 12.141], [3.766, 0.059, 13.837], [6.132, 2.017, 12.085], [8.024, 3.725, 11.963], [9.631, 5.665, 11.704], [1.061, 4.887, 7.567], [1.867, 2.407, 10.827], [0.24, 6.236, 7.96], [2.949, 3.075, 6.956], [9.174, 3.035, 7.697], [0.988, 7.881, 5.728], [8.212, 5.109, 11.142], [2.601, 3.832, 10.867], [4.939, 6.402, 5.069], [7.831, 2.153, 5.639], [1.013, 1.155, 11.374], [0.324, 6.328, 9.561], [4.55, 7.909, 7.149], [4.669, 1.606, 9.997], [6.599, 3.22, 7.697], [0.977, 0.293, 7.611], [2.572, 4.368, 7.83], [7.613, 2.229, 11.479], [0.069, 10.335, 8.887], [0.554, 6.116, 11.146], [7.588, 9.045, 10.234], [10.41, 6.859, 5.008], [5.29, 8.179, 11.806], [3.802, 6.824, 6.184], [7.725, 2.264, 9.855], [9.294, 2.764, 6.073], [7.11, 6.268, 11.418], [5.089, 1.95, 5.801], [4.565, 8.156, 10.358], [2.912, 4.264, 9.362], [7.906, 3.385, 8.674], [1.685, 5.012, 11.517], [3.947, 0.714, 7.702], [3.767, 0.986, 12.498], [9.305, 6.053, 7.224], [10.493, 0.926, 10.097], [6.349, 5.993, 7.179], [0.916, 7.577, 11.841], [4.622, 2.014, 11.559], [7.565, 9.588, 8.673], [6.233, 4.165, 5.242], [1.758, 10.185, 11.494], [6.339, 5.727, 5.572], [6.504, 0.295, 8.447], [4.948, 0.456, 8.921], [1.619, 8.716, 10.841], [2.498, 0.951, 5.557], [7.126, 8.416, 7.654], [6.422, 2.822, 6.11], [9.533, 4.225, 5.348], [8.133, 4.762, 9.531], [5.43, 7.148, 9.416], [4.028, 3.533, 11.544], [4.588, 9.584, 9.636], [5.906, 7.376, 7.884], [2.975, 0.107, 16.981], [9.03, 0.761, 16.972], [8.25, 4.634, 16.639], [7.916, 7.29, 22.036], [0.763, 8.453, 18.278], [0.912, 8.544, 20.452], [1.624, 6.323, 15.006], [0.915, 0.569, 20.646], [2.664, 9.956, 20.935], [4.414, 8.544, 20.454], [6.126, 0.323, 16.167], [9.668, 6.14, 22.46], [2.664, 3.333, 22.407], [7.915, 5.817, 20.65], [9.665, 8.58, 22.408], [4.413, 3.293, 20.45], [6.16, 3.332, 22.406], [6.164, 8.582, 22.411], [2.666, 0.893, 22.46], [0.184, 6.676, 15.139], [2.566, 4.352, 18.779], [9.379, 7.469, 17.739], [2.665, 4.705, 20.935], [9.665, 9.954, 20.938], [9.634, 2.147, 18.301], [7.6, 8.419, 13.367], [9.665, 3.331, 22.405], [6.164, 0.892, 22.465], [0.915, 3.294, 20.45], [6.198, 4.272, 18.797], [2.983, 9.115, 13.759], [2.665, 6.142, 22.463], [6.383, 7.234, 18.065], [7.914, 8.544, 20.454], [4.416, 0.568, 20.646], [1.295, 8.409, 14.508], [5.529, 4.966, 13.326], [4.414, 5.819, 20.647], [4.56, 9.31, 16.686], [6.164, 9.955, 20.94], [9.73, 9.851, 18.634], [0.916, 7.289, 22.034], [2.637, 5.567, 16.853], [3.22, 3.67, 13.878], [9.429, 0.671, 13.815], [7.914, 0.568, 20.651], [5.675, 3.329, 15.45], [4.415, 2.04, 22.034], [7.284, 1.769, 17.407], [7.914, 2.04, 22.035], [4.414, 7.29, 22.036], [6.163, 6.143, 22.46], [1.893, 1.735, 17.52], [4.735, 8.243, 18.38], [1.37, 9.149, 16.396], [9.665, 0.892, 22.461], [0.916, 2.041, 22.034], [6.168, 9.762, 18.897], [3.653, 6.718, 18.017], [-0.668, 5.718, 16.896], [6.163, 4.705, 20.935], [1.1, 6.587, 17.768], [9.666, 4.705, 20.935], [2.596, 9.548, 18.727], [-0.254, 9.396, 13.928], [3.33, 3.758, 16.364], [7.77, 8.503, 18.379], [0.917, 5.819, 20.644], [7.936, 3.503, 18.226], [2.661, 8.583, 22.406], [7.914, 3.294, 20.452], [0.86, 3.206, 18.382], [4.19, 5.968, 15.423], [2.822, 0.796, 15.007], [7.899, 0.859, 15.102], [4.61, 1.249, 17.218], [4.456, 3.164, 18.15], [1.671, 2.641, 15.15], [7.214, 8.125, 11.796], [7.714, 9.63, 16.757], [-0.771, 4.67, 18.778], [-0.159, 1.386, 15.562], [5.266, 0.071, 14.406], [4.626, 4.429, 14.631], [0.566, 1.584, 12.877], [0.753, 4.225, 16.576]]}, "run_times": ["melt and quench of 2 cells with the learned potential PET-MAD, 64 runs (158 atoms): 2,080 to 5,128 s each on 4 vCPUs (AMD EPYC, Intel Xeon).", "r²SCAN relaxation, 128 runs (158 atoms): 125 to 677 s each on 16 vCPUs (AMD EPYC, Intel Xeon).", "HSE06 single point, 3 runs (158 atoms): 720 to 1,061 s each on 16 vCPUs (AMD EPYC)."]}